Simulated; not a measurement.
{"formula": "Sr2MgCl6", "space_group": "P2_1/c", "property": "refractive index and optical absorption", "method": {"name": "r²SCAN+rVV10 by independent particles, moved to HSE06's gap, without excitons, local fields, phonons or spin–orbit coupling", "program": "dft", "known_error": "In our tests on 54 crystals with direct gaps over 1.2 eV, it missed the refractive index measured below the gap by 3% on average, while Abbe numbers were about a quarter too high, and absorption near the edge was often only half the measured."}, "notes": ["The onsets rest on HSE06's gap, which is too narrow in such halides, and leave out excitons, which lower a real edge and so take back part of that error. In our tests on five, that gap lay from 1.5 eV under the measured edge of absorption to 0.3 above it.", "The remaining notes are on the crystal's structure and ground state.", "The gap of a halide in r²SCAN+rVV10 is typically 25 to 35% too narrow, by our tests."], "structure": {"cell": {"a": 6.453, "b": 7.515, "c": 11.106, "beta": 123.74}, "sites": [["Sr", "4e", 0.2831, 0.107, 0.745], ["Mg", "2a", 0, 0, 0], ["Cl", "4e", 0.1397, 0.0299, 0.2536], ["Cl", "4e", 0.214, 0.701, 0.056], ["Cl", "4e", 0.3764, 0.1656, 0.0548]], "relaxed_in": "r²SCAN+rVV10", "starting_structure": "a calculated one from the Alexandria database"}, "values": {"refractive_index_at_long_wavelengths": 1.74, "electronic_permittivity": 3.02, "refractive_index_at_589_nm": 1.76, "refractive_index_at_589_nm_by_polarisation": {"at 18° from c": 1.75, "at 52° from a": 1.76, "along b": 1.77}, "birefringence_at_long_wavelengths": 0.015, "birefringence_at_589_nm": 0.015, "abbe_number": 48, "onset_of_direct_absorption_at_1_per_μm_eV": 7.06, "onset_above_band_gap_eV": 0.1, "onset_of_direct_absorption_at_10_per_μm_eV": 7.62, "direct_absorption_at_589_nm_per_μm": 0, "efficiency_of_an_ideal_solar_cell_0.5_μm_thick_by_direct_absorption_percent": 0.0}, "ground_state": {"method": "r²SCAN+rVV10", "program": "dft", "energy_above_hull_meV_per_atom": 2, "magnetic_order": "none"}, "notes_on_the_results": {"notes": ["Every transition is moved up by 0.64 eV, which makes the least direct gap 6.97 eV, as in HSE06. That is also its band gap.", "The transition across r²SCAN+rVV10's least direct gap, at Γ, is allowed: its Kane energy 2|p|²/m is 3.29 eV, as a mean over polarisations. Another strong transition lies only 0.13 eV higher, and isn't counted.", "Some polarisation reaches 1 per μm at 6.98 eV, and at 7.18 eV all of them do, a spread of 0.20 eV. The first polarisation lies at 13° from c and the last along b, 90° apart.", "Up to 14 eV, the mean ε₂, smoothed by 0.1 eV, has a peak of 6.2 at 9.0 eV."]}, "run_times": {"this_property": ["HSE06 single point with band energies (18 atoms, 12 k-points, bands at 7 k-points): 48 s on 16 vCPUs (Intel Xeon).", "r²SCAN+rVV10 single point with independent-particle optics (18 atoms, 36 k-points, 181 bands, k·p interpolation between the k-points): 3.5 min on 4 vCPUs (Intel Xeon).", "r²SCAN+rVV10 single point with independent-particle optics (18 atoms, 36 k-points, 1 k-point for the optics, 72 empty bands): 71 s on 4 vCPUs (Intel Xeon).", "Together these used 31 vCPU-minutes."]}}